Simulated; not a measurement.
{"formula": "Y4CS", "space_group": "P2/m", "property": "vacancy", "of": {"defect": "S vacancy", "charge": 0}, "method": {"name": "r²SCAN supercell, relaxed in a fixed cell", "program": "dft", "known_error": "In 25 pure metals the vacancy's energy was 0.3 eV from the measured one on average and up to 1.1 eV off; no alloy or metallic compound was checked, and of magnetic compounds only two oxides, whose O vacancies were 0.3 and 0.9 eV too high."}, "notes": ["It is in an antiferromagnetic supercell of 48 atoms that repeats every 10.7 Å.", "In the compound the chemical potential of S is at most its element's, and wherever it is lower, the vacancy costs less by as much."], "caution": "The crystal's structure or ground state is in some doubt; see the notes after the results.", "structure": {"cell": {"a": 6.391, "b": 3.728, "c": 6.555, "beta": 107.61}, "sites": [["Y", "2m", 0.2398, 0, 0.7692], ["Y", "2n", 0.232, 0.5, 0.2107], ["C", "1a", 0, 0, 0], ["S", "1f", 0, 0.5, 0.5]], "relaxed_in": "r²SCAN", "starting_structure": "a calculated one from the Alexandria database"}, "values": {"formation_energy_with_its_atom_put_in_its_element_eV": 5.0, "the_same_with_no_atom_moved_eV": 5.08, "element_as": "orthorhombic S₈ (space group Fddd)", "change_of_net_moment_muB": 0.0}, "ground_state": {"method": "r²SCAN", "program": "dft", "energy_above_hull_meV_per_atom": 58, "magnetic_order": "antiferromagnetic"}, "notes_on_the_results": {"notes": ["Relaxing moves the nearest atoms: 6 Y by 0.06 Å inwards.", "A learned potential (PET-OMat) gave DFT its first guess, and found no other low minimum by pushing the atoms around this vacancy.", "The remaining notes are on the crystal's structure and ground state.", "Only some starts reach its moments, and DFT often gives such a metal moments that the real one lacks, so this one's may not be real."]}, "run_times": {"this_property": ["The learned potential PET-OMat, relaxations of a supercell with a vacancy (47 atoms, 1 defect position): 30 s on 16 vCPUs (AMD EPYC).", "r²SCAN relaxation in a fixed cell, 2 runs (18 k-points, spin-polarised, 4 steps): 67 s (48 atoms) and 1.7 min (47 atoms) on 16 vCPUs (AMD EPYC).", "r²SCAN single point, 3 runs (spin-polarised): from 26 s (12 atoms, 512 k-points) to 4.8 min (47 atoms, 128 k-points) on 16 vCPUs, summing to 7.5 min.", "r²SCAN single point (12 atoms, 72 k-points, spin-polarised): 52 s on 4 vCPUs (Intel Xeon).", "Together these used 3.0 vCPU-hours.", "Its runs, timed or not, include those on the perfect crystal, but not any shared ones behind its element's energy."]}}